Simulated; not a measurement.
{"formula": "Rh2NbSi", "space_group": "P4/mmm", "property": "orbital make-up of the electronic states", "method": {"name": "r²SCAN, with Löwdin's projections of the states", "program": "our DFT code", "known_error": "In our tests on 61 crystals, our DFT code and VASP agreed within 0.05 eV on a centre and 1 point on a share nine times in ten, but another choice of orbitals often changes a share by 10 to 60% of itself, and typically moves a centre by 0.1 eV, or by 0.3 for an early metal's d and 0.7 for a metal's p."}, "notes": ["Our DFT code projects the states on free atoms' orbitals, made orthogonal by Löwdin's method, and our own script averages over energy, so counts and shares are approximate.", "A shell's centre is the mean energy of the middle 80% of its filled states, over all its element's atoms, and its marks are the means around their 10% and 90% points. Its count includes its share of the bonds, so a formally empty shell has one too.", "Energies are from the Fermi level, and states are counted down to −12 eV, or −17 for Nb 4d and Si 3p. A shell may have gaps between its marks, so its centre is a mean and needn't be a level. Weight in a distant band can pull a mark far out, and the centre too.", "Densities of states are of both spins, and are converged to about 5%, except beside narrow peaks and in dips. Those at the Fermi level are averaged over about 0.1 eV, so beside a steep edge they take in its tail.", "The rest of the states lies in shells that aren't named, such as most elements' outer s, or in no orbital, as between the atoms. Most metals' empty p shells aren't projected on, so their neighbours' counts and shares take in part of that weight."], "values": {"filled_shells": {"Rh 4d": {"electrons_per_atom": 8.3, "centre_eV": -3.67, "lower_mark_eV": -6.2, "upper_mark_eV": -1.7}, "Nb 4d": {"electrons_per_atom": 4.1, "centre_eV": -2.42, "lower_mark_eV": -4.9, "upper_mark_eV": -0.6}, "Si 3p": {"electrons_per_atom": 2.7, "centre_eV": -5.58, "lower_mark_eV": -9.1, "upper_mark_eV": -1.7}}, "states_at_the_fermi_level_per_eV_per_atom": 0.4, "mean_states_per_eV_per_atom_in_ranges_from_the_fermi_level": {"−1.5 to 0 eV": 0.51, "−0.3 to 0 eV": 0.33, "0 to 0.3 eV": 0.44, "0 to 1.5 eV": 0.66}, "shares_at_the_fermi_level_percent": {"Nb 4d": 49, "Rh 4d": 42, "Si 3p": 4, "the rest": 5}, "states_at_the_fermi_level_per_eV_per_atom_of_its_element": {"Rh 4d": 0.34, "Nb 4d": 0.79, "Si 3p": 0.057}}, "structure": {"cell": {"a": 2.826, "c": 7.027}, "sites": [["Rh", "2g", 0, 0, 0.2948], ["Nb", "1c", 0.5, 0.5, 0], ["Si", "1d", 0.5, 0.5, 0.5]], "relaxed_in": "r²SCAN", "starting_structure": "a calculated one from the Alexandria database"}, "ground_state": {"method": "r²SCAN", "program": "our DFT code", "energy_above_hull_meV_per_atom": 90, "magnetic_order": "none"}, "notes_on_the_results": {"notes": ["Within 1.5 eV of the Fermi level the density of states, per eV and atom and averaged over about 0.1 eV, is highest (0.89) at +1.25 eV. Within 1.5 eV of the Fermi level it is lowest (0.30) at −0.25 eV."]}, "run_times": {"this_property": ["Our DFT code, r²SCAN single point with density of states (4 atoms, 845 k-points, 5,290-point k-mesh for the density of states): 16 s on 4 vCPUs (AMD EPYC)."]}}